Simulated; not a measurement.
{"formula": "MgCdO2", "space_group": "R-3m", "property": "band gap", "method": {"name": "HSE06, without phonons or spin–orbit coupling, but for the values that name the coupling", "program": "dft", "known_error": "In our tests on 31 oxides and halides of Zn, Cd, Ga, In, Ge, Sn or Sb, HSE06's gap was nearly always narrower than the measured one, by 0.55 eV on average."}, "notes": ["HSE06's band edges were sought on its k-mesh, at points where the ground state's bands lie at or near their edges, and where its own levels pointed to a narrower gap. So a place that symmetry doesn't fix is usually taken from those bands, and is only rough.", "Coordinates of k are in the reciprocal axes of the conventional cell."], "structure": {"cell": {"a": 3.139, "c": 15.717}, "sites": [["Mg", "3a", 0, 0, 0], ["Cd", "3b", 0, 0, 0.5], ["O", "6c", 0, 0, 0.2604]], "relaxed_in": "r²SCAN", "starting_structure": "a calculated one from the Open Quantum Materials Database"}, "values": {"band_gap_eV": 2.93, "gap_type": "indirect", "valence_top_at": "near k = (0.19, 0.19, 0)", "conduction_bottom_at": "Γ", "least_direct_gap_eV": 3.42, "least_direct_gap_at": "Γ", "band_gap_with_spin_orbit_eV": 2.93}, "ground_state": {"method": "r²SCAN", "program": "dft", "energy_above_hull_meV_per_atom": 59, "band_gap_eV": 2.06, "magnetic_order": "none"}, "notes_on_the_results": {"notes": ["Spin–orbit coupling doesn't change the gap in r²SCAN on this structure, and so is taken not to change HSE06's."]}, "run_times": {"this_property": ["HSE06 single point with band energies (4 atoms, 256 k-points, bands at 2 k-points): 4 s on 16 vCPUs (AMD EPYC).", "r²SCAN+SOC single point with band energies (4 atoms, 256 k-points, with a search for the band edges over many further k-points): 5 s on 4 vCPUs (AMD EPYC).", "Together these used 84 vCPU-seconds.", "Of these, the runs added for a study of the band edges with spin–orbit coupling (methods run: r²SCAN+SOC) used 20 vCPU-seconds.", "A calculation may also rest on runs that weren't added for it."]}}